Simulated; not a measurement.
{"formula": "La3Cu", "space_group": "Cmcm", "property": "surface energy and work function", "of": {"face": "(0 2 1)", "termination": "La, with LaCu at 2.05 Å beneath it as cut"}, "method": {"name": "r²SCAN on a slab", "program": "dft", "known_error": "In our r²SCAN tests, work functions were 0.2 eV too low on average and up to 0.7 (37 faces of 16 crystals), and five elements' mean surface energies within 21% of measurement; compounds' are untested."}, "notes": ["The surface stress is rough: in our test on one face of a metal, it went from 0.8 to 1.9 N/m with the mesh and the thickness.", "The cut isn't flat, but goes round some atoms.", "The cut breaks 32.7 La–La (3.53 to 3.82 Å) and 8.7 La–Cu (3.55 to 3.82 Å) bonds per nm², for the two new faces together.", "The slab is bare and stoichiometric. A learned potential (PET-OMat) chose its cut and starting positions, from which r²SCAN relaxed it. A reconstruction may have been missed, and no other thickness was tried."], "structure": {"cell": {"a": 3.829, "b": 12.473, "c": 10.236}, "sites": [["La", "4c", 0, 0.0761, 0.25], ["La", "8f", 0, 0.3656, 0.0542], ["Cu", "4c", 0, 0.7702, 0.25]], "relaxed_in": "r²SCAN", "starting_structure": "a calculated one from the Alexandria database", "slab": {"atoms": 24, "thickness_A": 16.0, "surface_cell": {"a": 3.83, "b": 12.14, "gamma": 80.9}}}, "values": {"surface_energy_J_per_m2": 0.87, "work_function_eV": 2.71, "tensile_surface_stress_averaged_over_directions_N_per_m": 0.6, "outer_atoms_move_out_from_slab_middle_A": {"La": -0.67}}, "ground_state": {"method": "r²SCAN", "program": "dft", "energy_above_hull_meV_per_atom": 17, "magnetic_order": "none"}, "notes_on_the_results": {"notes": ["Another cut of this face gives 0.9 J/m²."]}, "run_times": {"this_property": ["The learned potential PET-OMat, first guess at the structure, which DFT may not use (8 atoms): 7 s on 4 vCPUs (AMD EPYC).", "The learned potential PET-OMat, screening and relaxations of candidate slabs, 3 runs (at most 112 atoms): from 41 s (1 face) to 2.7 min (14 faces) on 16 vCPUs (AMD EPYC), summing to 4.6 min.", "r²SCAN relaxation in a fixed cell, 4 runs (cell with vacuum): from 36 s (24 atoms, 40 k-points, 5 steps) to 1.7 min (24 atoms, 30 k-points, 6 steps) on 16 vCPUs, summing to 4.0 min.", "r²SCAN single point, 7 runs: from 16 s (8 atoms, 945 k-points) to 1.9 min (24 atoms, 75 k-points, cell with vacuum) on 16 vCPUs, summing to 5.2 min.", "Together these used 3.7 vCPU-hours.", "These runs were for 4 cuts of its faces together."]}}